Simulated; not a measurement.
{"formula": "Al2V2O7", "space_group": "C2/c", "property": "magnetic ordering temperature, exchange couplings and magnons", "method": {"name": "r²SCAN+U (U = 1 eV on V) fit to collinear orders' energies, with a classical Monte Carlo", "program": "The DFT code and UppASD 6.0.2", "known_error": "On oxides and fluorides with a U it was mostly too low, and came within a quarter of the measured ordering temperature for 7 of 9 in our first test but only 1 of 11 in a second, where it gave 0.1 to 2 times the measured one, and it was far too high for a ferromagnetic iodide."}, "notes": ["These values belong to the calculated collinear order, which may well not be the real one, and another order would have others.", "The couplings are from the energies of collinear orders, with the relaxed crystal held. 13 runs were made, in cells of up to 44 atoms. The k-meshes have 40 to 75 points.", "The model leaves out anisotropy, which can hold a collinear order against a small gain.", "The Curie–Weiss temperature is much rougher than an ordering temperature, and can have the wrong sign where couplings compete.", "A coupling's neighbours are the number of such pairs that an atom of its first site has, on average.", "With the same couplings, quantum spins S would have mean-field and Curie–Weiss temperatures (S + 1)/S times as large as these classical ones.", "With a U the couplings and magnons may still be too strong. Classical spins order too low, which can hide that in the temperature.", "The remaining notes are on the crystal's structure and ground state.", "r²SCAN+U can choose the wrong magnetic order, or give one to a crystal that really has none.", "A U can give moments to a compound with one d electron that really has none, as it does the metal SrVO₃, and VO₂, whose ions really pair."], "caution": "Some of these results are doubtful; see the notes after them.", "structure": {"cell": {"a": 6.485, "b": 8.013, "c": 10.089, "beta": 106.77}, "sites": [["Al", "8f", 0.0521, 0.1713, 0.4861], ["V", "8f", 0.2353, 0.4753, 0.1984], ["O", "4e", 0, 0.5093, 0.25], ["O", "8f", 0.0496, 0.0282, 0.6267], ["O", "8f", 0.1686, 0.2943, 0.1059], ["O", "8f", 0.2243, 0.3368, 0.5905]], "relaxed_in": "r²SCAN+U (U = 1 eV on V)", "starting_structure": "a calculated one from the Alexandria database"}, "values": {"curie_temperature_K": null, "mean_field_temperature_K": null, "curie_weiss_temperature_K": 252, "model_keeps_the_order": false, "magnon_bandwidth_meV": null, "mean_spins_with_what_they_induce_μB": {"V": 1.0}, "chief_couplings": [{"pair": "V–V", "distance_Å": 3.29, "neighbours": 1, "J_meV": -0.9}, {"pair": "V–V", "distance_Å": 3.5, "neighbours": 1, "J_meV": 65.3}, {"pair": "V–V", "distance_Å": 4.29, "neighbours": 1, "J_meV": 0.8}]}, "ground_state": {"method": "r²SCAN+U", "program": "dft", "energy_above_hull_meV_per_atom": 80, "magnetic_order": "ferromagnetic", "kind_of_order_is_decided_in_this_method": false}, "notes_on_the_results": {"notes": ["They are fitted to E = −Σ J e·e over pairs of unit vectors, so a positive J favours parallel spins. There are 7 couplings, out to 5.2 Å, which take in those of longer bonds. Of the couplings, 4 are too small to tell from none, and taken as none. The fit misses the energies by 0.19 meV per spin, where those energies span 66 meV per spin.", "All of one atom's couplings add up to: V +65.2 meV.", "Cooled in UppASD, the model ends in a spiral or canted state, 0.87 meV per spin below this order. That gain is 2.6% of the cooled state's energy. In that state the V–V pairs at 3.29 Å that are parallel in this order have a mean cosine of −1.00.", "In a classical Monte Carlo (UppASD) it is disordered even at a twenty-fifth of the 259 K of mean field, so no ordering temperature or magnons are given. Its couplings of over a twentieth of the strongest join the spins only into small groups.", "The remaining notes are on the crystal's structure and ground state.", "The magnetic order is undecided, since the lowest states are too close to rank with confidence.", "The gap depends on the order: in r²SCAN+U and on the same k-points, another state, with opposed spins and no net moment, has a gap that is 0.19 eV wider."]}, "run_times": {"this_property": ["r²SCAN+U single point, 13 runs (spin-polarised): from 9 s (22 atoms, 75 k-points) to 71 s (44 atoms, 48 k-points) on 16 vCPUs, summing to 5.6 min.", "UppASD, classical Heisenberg Monte Carlo temperature scan with the model's ground state (4 spins and 6 couplings per cell, supercells of some thousands of spins): 22 s on 16 vCPUs (Intel Xeon).", "Together these used 96 vCPU-minutes."]}}